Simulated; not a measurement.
{"formula": "HgIBr3", "space_group": "C2/m", "property": "optical response and colour of a metal", "method": {"name": "r²SCAN+rVV10", "program": "dft", "known_error": "In our tests on 21 metals, its reflectance near 633 nm missed the measured one by 4 percentage points in the median, but by 19 to 28 in copper, TiN and AuAl₂, and in an earlier test by 38 in VN."}, "notes": ["The spectrum is that of independent particles, without local fields or spin–orbit coupling. The free electrons' damping isn't calculated, but taken as 0.1 eV. The transitions between bands are smeared by 0.1 eV, and their lifetimes, which would smooth peaks and dips, are left out.", "A reflectance is a flat surface's at normal incidence, and the colour is that of its mirror reflection in daylight. They and ε are means over polarisations. The film is free-standing and has that mean ε, and the sunlight is AM1.5G. The sphere is far smaller than the wavelength, and a value for a range is a mean over photon energy. The dip is the lowest clear local minimum from 390 to 750 nm, and its place is only rough.", "The lowest plasmon is taken as the first energy at which ε₁ rises through zero with an ε₂ under 2, or under 5 if that zero is sharp. The strongest peak of energy loss can lie far higher.", "The remaining notes are on the crystal's structure and ground state.", "The ground state's two gaps alone don't show whether spin–orbit coupling has inverted the bands."], "caution": "Some of these results are doubtful; see the notes after them.", "values": {"unscreened_plasma_energy_of_free_electrons_eV": 1.54, "least_unscreened_plasma_energy_over_polarisations_eV": 0.03, "polarisation_of_plasmon_and_onset": "in the direction in which the crystal conducts best", "lowest_plasmon_eV": 1.8, "interband_onset_eV": null, "width_of_clear_window_above_plasmon_eV": 0.01, "reflectance_percent": {"450 nm": 15, "550 nm": 13, "633 nm": 14, "650 nm": 13}, "permittivity_at_633_nm": {"ε1": 3.4, "ε2": 0.8}, "dip_in_reflectance": {"wavelength_nm": 670, "reflectance_percent": 13}, "interband_ε2": {"0.5 eV": 2.6, "0.75 eV": 0.32, "1 eV": 0.08, "1.25 eV": 0.12, "1.5 eV": 0.19, "2 eV": 0.79, "3 eV": 1.8, "5 eV": 1.9}, "colour_CIELAB": {"L*": 43, "a*": 3, "b*": -4, "C*": 5}, "sunlight_absorbed_by_an_opaque_piece_percent": 73, "daylight_through_a_10_nm_film_percent": 88, "width_of_hyperbolic_range_eV": 1.43, "absorption_of_a_small_sphere_in_water_um2_per_um3": {"400 to 700 nm": 5.8, "700 to 1350 nm": 13}, "mean_interband_ε2_from_800_to_2500_nm": 0.36}, "structure": {"cell": {"a": 15.092, "b": 5.179, "c": 12.082, "beta": 126.51}, "sites": [["Hg", "4i", 0.1302, 0, 0.4797], ["I", "4i", 0.3639, 0, 0.9949], ["Br", "4i", 0.07, 0, 0.6963], ["Br", "4i", 0.1505, 0, 0.0819], ["Br", "4i", 0.333, 0, 0.6506]], "relaxed_in": "r²SCAN+rVV10", "starting_structure": "a calculated one from the Alexandria database"}, "ground_state": {"method": "r²SCAN+rVV10", "program": "dft", "energy_above_hull_meV_per_atom": 100, "magnetic_order": "none"}, "notes_on_the_results": {"notes": ["The free electrons' plasma energy is 1.54 eV (2.7 along b, 0.1 at 5° from a and 0.0 nearly perpendicular to the ab plane). The plasmon is given for light polarised in the direction in which the crystal conducts best. With the transitions between bands, the lowest plasmon lies at 1.80 eV, where that polarisation's ε₁ rises through zero and ε₂, with the free electrons' part, is 1.0.", "Up to 8 eV, the mean ε₂ of the transitions between bands has local peaks of 4.9 at 3.6 eV and 4.3 at 6.1 eV. For light polarised in the direction in which the crystal conducts best, the ε₂ of the transitions between bands is already over 1 at 0.3 eV, the lowest energy that is looked at, so no onset is given. But it falls under 1 higher up. Counting only energies below 5 eV, it stays there longest from 0.75 eV, and that stretch ends at 1.81 eV. It stays under 1 from the plasmon up to 1.81 eV, which is a clear window of 0.01 eV, less than the transitions are smeared by.", "At 633 nm, depending on the polarisation, the reflectance runs from 10 to 17%, a contrast of 7 points.", "Between 0.5 and 5 eV, a small sphere of it in water absorbs with its most prominent peak at 1.52 eV, where its cross-section for each volume is 91 μm² per μm³ and ε is −3.6 + 0.60i for the polarisation that absorbs most. The sphere's plasmon needs ε₁ near −3.5 and a small ε₂.", "From 0.3 eV, the lowest energy that is looked at, to 1.73 eV the crystal is hyperbolic: ε₁ is negative for one polarisation and positive for another, and in both larger in size than ε₂. The loss matters least at 1.00 eV, where ε is −18 + 0.91i along b and 5.1 + 0.01i at 47° from a. Its upper end is set by the negative ε₁, and just beyond it ε is −0.71 + 0.83i along b. The next widest such range is from 4.37 to 4.78 eV.", "Local fields would change ε most for light polarised perpendicular to its chains. Its free electrons move almost only along one direction. Such a metal often opens a gap by a Peierls distortion, which needs a larger cell or less symmetry than the relaxation allows.", "The remaining notes are on the crystal's structure and ground state.", "The crystal's relaxation moved far from the starting structure.", "The ground state's bands, in r²SCAN+rVV10, touch or overlap only slightly, and that functional can close a real gap."]}, "run_times": {"this_property": ["r²SCAN+rVV10 single point with independent-particle optics (10 atoms, 180 k-points, 158 bands, k·p interpolation between the k-points): 87 s on 16 vCPUs (Intel Xeon)."]}}